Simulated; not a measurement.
{"formula": "Li4Al3Ge3O12Br", "space_group": "P-43n", "property": "lattice thermal conductivity", "of": {"temperature_K": 600}, "method": {"name": "the phonons' Boltzmann equation with three-phonon, four-phonon and isotope scattering, and wave-like tunnelling between branches, on forces from r²SCAN", "program": "The DFT code, phono3py 4.13 and FourPhonon 1.3, with our own scripts for the force constants", "known_error": "In our test of r²SCAN near 300 K on 44 crystals that are bonded in three dimensions, it lay typically 13% above single crystals' measured values and 50% above polycrystals', and one in ten was off by a factor of 2."}, "notes": ["The crystal is taken as perfectly ordered, and any mixing of its elements on one kind of site, as in a solid solution, would usually lower the conductivity, and greatly if their masses differ widely.", "The conductivity is a mean over directions, for the perfect lattice as it is at 0 K, whether or not that survives to this temperature.", "The force constants were fitted to the forces in 32 randomly displaced supercells, with Born charges found by perturbation theory with r²SCAN.", "The strongest bonds set the cubic forces' share, which says little of a loosely held atom.", "The carriers' medians are weighted by the heat that each mode carries, and that of the free path needn't be the product of the other two. These medians follow whichever modes still carry the heat, so more scattering can raise them.", "Branches are counted from the lowest at each wavevector.", "The phonons' mesh has 125 wavevectors, and a listed mode's share of the heat is that of all its equivalent wavevectors together. The modes nearest Γ also stand for the longer waves that the mesh misses, so their shares, and those of the lowest frequencies, depend on the mesh. The four-phonon rates are sampled at random, so the lifetime and share of a mode that is scattered mostly that way can be far off.", "Tunnelling between branches is in the conductivity, and is left out of the shares of the heat and of the medians.", "Wavevectors q are in the reciprocal axes of the conventional cell.", "The remaining notes are on the crystal's structure and ground state.", "The gap in r²SCAN is typically 20 to 30% too narrow, by our tests."], "structure": {"cell": {"a": 8.645}, "sites": [["Li", "8e", 0.1791, 0.1791, 0.1791], ["Al", "6c", 0.25, 0.5, 0], ["Ge", "6d", 0.25, 0, 0.5], ["O", "24i", 0.0971, 0.3621, 0.6384], ["Br", "2a", 0, 0, 0]], "relaxed_in": "r²SCAN", "starting_structure": "a calculated one from the Materials Project"}, "values": {"conductivity_W_per_m_K": 3.4, "isotopically_pure_conductivity_W_per_m_K": 3.4, "conductivity_in_100_nm_grains_W_per_m_K": 2.4, "frequency_below_which_heat_is_carried_in_100_nm_grains_cm-1": {"50%": 53, "90%": 151}, "percent_of_heat_by_the_lowest_three_branches_in_100_nm_grains": 63, "lattice_thermal_diffusivity_mm2_per_s": 1.3, "isochoric_heat_capacity_MJ_per_m3_K": 2.64, "heat_carriers": {"median_free_path_nm": 41, "median_speed_km_per_s": 2.8, "median_lifetime_ps": 12, "percent_of_heat_capacity_that_carries_half_the_heat": 0.37}, "frequency_below_which_heat_is_carried_cm-1": {"50%": 39, "90%": 120}, "percent_of_heat_by_frequency_cm-1": {"0 to 40": 53, "40 to 60": 22, "60 to 80": 3, "80 to 100": 6, "100 to 120": 6, "120 to 140": 3, "140 to 160": 1, "160 to 180": 1, "over 180": 5}, "percent_of_heat_by_branch": {"1": 36, "2": 31, "3": 9, "4": 0, "5": 0, "6": 0, "7 to 138": 24}, "modes_that_carry_the_most_heat": [{"branch": 2, "at": "q = (1/5, 0, 0)", "equivalent_wavevectors": 6, "frequency_cm-1": 27, "speed_km_per_s": 3.4, "lifetime_ps": 48, "percent_of_heat": 11.7}, {"branch": 1, "at": "q = (1/5, 0, 0)", "equivalent_wavevectors": 6, "frequency_cm-1": 27, "speed_km_per_s": 3.4, "lifetime_ps": 48, "percent_of_heat": 11.7}, {"branch": 2, "at": "q = (1/5, 1/5, 0)", "equivalent_wavevectors": 12, "frequency_cm-1": 38, "speed_km_per_s": 3.1, "lifetime_ps": 27, "percent_of_heat": 9.4}, {"branch": 1, "at": "q = (1/5, 1/5, 0)", "equivalent_wavevectors": 12, "frequency_cm-1": 27, "speed_km_per_s": 2.5, "lifetime_ps": 32, "percent_of_heat": 7.1}, {"branch": 1, "at": "q = (2/5, 1/5, 0)", "equivalent_wavevectors": 24, "frequency_cm-1": 48, "speed_km_per_s": 2.9, "lifetime_ps": 12, "percent_of_heat": 5.5}, {"branch": 3, "at": "q = (1/5, 0, 0)", "equivalent_wavevectors": 6, "frequency_cm-1": 40, "speed_km_per_s": 5.0, "lifetime_ps": 9.3, "percent_of_heat": 4.9}, {"branch": 2, "at": "q = (1/5, 1/5, 1/5)", "equivalent_wavevectors": 8, "frequency_cm-1": 38, "speed_km_per_s": 2.7, "lifetime_ps": 26, "percent_of_heat": 4.0}, {"branch": 1, "at": "q = (1/5, 1/5, 1/5)", "equivalent_wavevectors": 8, "frequency_cm-1": 38, "speed_km_per_s": 2.7, "lifetime_ps": 26, "percent_of_heat": 4.0}], "heat_capacity_weighted_anharmonic_linewidth_percent_of_frequency": 3.7, "cubic_forces_at_classical_thermal_displacements_percent_of_harmonic": 22, "four_phonon_percent_of_heat_carrying_phonons_scattering": 16, "tunnelling_percent_of_conductivity": 20}, "ground_state": {"method": "r²SCAN", "program": "dft", "energy_above_hull_meV_per_atom": 2, "magnetic_order": "none"}, "notes_on_the_results": {"notes": ["The conductivity would be 16% higher without four-phonon scattering, and unchanged in the relaxation-time approximation.", "Our own correction for the longest sound waves, which phono3py's mesh samples poorly, gives 17% of the conductivity.", "The grains' walls are taken to scatter every phonon. The conductivity in grains includes 0.69 W/(m K) of tunnelling, which was calculated again with the walls' scattering added to the modes' widths.", "Tunnelling isn't calculated again for the mean values without four-phonon scattering and with one isotope of each element, but is held at 0.69 W/(m K).", "By the fitted force constants, the lowest optical mode at Γ is 69 cm⁻¹, with 97% of its kinetic energy on Br; and the lowest mode of the waves that double the cell, at X, is 60 cm⁻¹, moving the atoms mostly across the wavevector, with 54% of its kinetic energy on Br, 21% on Ge and 17% on O. A mode can be low because its atoms are heavy, so these shares needn't show which atom is held most loosely.", "A separate calculation of its harmonic spectrum, by frozen waves, found no imaginary mode at its own wavevectors."]}, "run_times": {"this_property": ["Drawing of randomly displaced supercells: 5 s on 4 vCPUs (AMD EPYC).", "r²SCAN single point, 36 runs: from 9 s (138 atoms, 1 k-point) to 54 s (230 atoms, 4 k-points) on 16 vCPUs (AMD EPYC), summing to 13 min.", "r²SCAN DFPT permittivity and Born charges with their ground state (46 atoms, 3×3×3 k-mesh, further k-points of its own for the field's response): 31 s on 16 vCPUs (AMD EPYC).", "phono3py and FourPhonon, phonon Boltzmann transport with three-phonon scattering and randomly sampled four-phonon processes, after a fit of force constants to given forces (46 atoms, 125 three-phonon q-points): 4.1 min on 16 vCPUs (AMD EPYC).", "Together these used 4.8 vCPU-hours."]}}